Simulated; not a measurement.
{"material": "amorphous P₀.₅Sc₀.₅O₁.₂₂N₀.₅₂ on 4H-SiC", "family": "amorphous insulators on GaN and silicon carbide", "design": {"channel": "4H-SiC", "host": "P", "guest": "Sc", "share": 0.5, "nitrogen": 0.3}, "what": "one cell of amorphous P₀.₅Sc₀.₅O₁.₂₂N₀.₅₂", "formula": "Sc21N22O51P21", "method": "Quenched from the melt with the learned potential PET-MAD, which also gave the vibrations, and relaxed with its cell in r²SCAN (our DFT code). The gap with vibrations is from one snapshot, so its difference from the gap at rest is noisy. A gap is at Γ. It passes over one filled level for every 20 anions, and up to as many empty ones that are spread over fewer than ten atoms. The optical permittivity is from r²SCAN in VASP.", "check_against_measurements": {"summary": "Barriers for holes were compared with 18 photoemission values from three groups, mostly of simple oxides on GaN. A change of insulator within one group's values was 0.63 eV off, against 1.03 eV for predicting no change, but among the metal oxides alone it was hardly better than predicting no change. Barriers for electrons failed the same check (1.6 eV off, no better than no change), and oxynitrides, the interface's own dipole and the other properties are unchecked.", "properties": {"barrier for holes": {"bar": "missed, with an error in a change of 0.63 eV, where 0.5 was allowed and predicting no change gives 1.03", "least_change_taken_as_resolved": "0.65 eV"}}, "failed": {"barrier for electrons": "an error in a change of 1.63 eV, against a bar of 0.50 and 1.60 for predicting no change"}}, "caveats": ["The hybrid's gaps of these glasses can miss those of real films by about 2 eV either way. Silica's is 9.9 eV against a measured 8.9 (Afanas'ev and Stesmans, 2000), and MgO's barriers on GaN are 2.3 eV for holes and 0.1 for electrons, against a measured 1.2 and 2.8 (Supardan and colleagues, 2019)."], "caution": "Some of these results are doubtful; see the notes after them.", "quench_ps": 15.0, "partly_crystallised": false, "density_g_cm3": 2.872, "optical_permittivity_zz": 3.427, "gap_ev": {"r2scan": 3.833, "hse06": 4.991, "dielectric_dependent_pbe0": 6.168, "dielectric_dependent_pbe0_with_vibrations": 5.483}, "cations": {"P": {"anions_around": 3.905, "median_bond_angstrom": 1.569}, "Sc": {"anions_around": 5.81, "median_bond_angstrom": 2.155}}, "largest_force_left_ev_angstrom": 0.038, "structure_from_learned_potential": {"lattice_angstrom": [[11.67, 0.0, 0.0], [0.0, 11.67, 0.0], [0.0, 0.0, 11.67]], "sites_fractional": [["N", 0.1404, 0.9651, 0.2987], ["O", 0.531, 0.7172, 0.0097], ["O", 0.7758, 0.5744, 0.3403], ["N", 0.2668, 0.3387, 0.7639], ["P", 0.8665, 0.7012, 0.6524], ["P", 0.4588, 0.0431, 0.9501], ["P", 0.2601, 0.9812, 0.2127], ["Sc", 0.3862, 0.4333, 0.1848], ["N", 0.0102, 0.3562, 0.5537], ["O", 0.789, 0.7851, 0.3413], ["O", 0.0604, 0.9972, 0.6411], ["Sc", 0.8594, 0.4261, 0.2317], ["O", 0.1922, 0.2086, 0.5943], ["O", 0.9315, 0.8709, 0.0766], ["P", 0.9604, 0.2122, 0.1492], ["Sc", 0.3271, 0.2831, 0.9543], ["P", 0.6253, 0.4766, 0.6518], ["O", 0.1147, 0.5711, 0.0269], ["O", 0.7531, 0.4535, 0.6753], ["P", 0.8325, 0.1589, 0.7496], ["O", 0.8772, 0.5574, 0.1205], ["P", 0.1108, 0.826, 0.3544], ["O", 0.3059, 0.7467, 0.875], ["P", 0.2029, 0.4596, 0.7855], ["O", 0.6002, 0.1914, 0.269], ["N", 0.2464, 0.389, 0.0744], ["P", 0.3158, 0.3904, 0.4196], ["O", 0.2646, 0.1061, 0.1715], ["O", 0.4794, 0.8509, 0.4314], ["O", 0.7221, 0.2314, 0.7793], ["N", 0.1847, 0.4111, 0.3988], ["O", 0.5895, 0.4547, 0.5293], ["O", 0.6545, 0.5455, 0.9321], ["P", 0.7272, 0.0932, 0.5308], ["O", 0.3233, 0.5904, 0.0883], ["N", 0.918, 0.991, 0.2664], ["N", 0.5143, 0.0334, 0.8213], ["O", 0.7863, 0.7183, 0.7607], ["O", 0.6136, 0.6703, 0.4202], ["Sc", 0.7518, 0.1221, 0.9921], ["Sc", 0.7008, 0.3929, 0.8701], ["Sc", 0.5494, 0.2031, 0.7249], ["O", 0.4409, 0.7697, 0.2393], ["Sc", 0.7481, 0.9613, 0.3315], ["N", 0.3839, 0.9843, 0.2817], ["O", 0.9819, 0.4445, 0.3481], ["O", 0.5949, 0.6005, 0.6894], ["N", 0.9326, 0.8242, 0.6593], ["Sc", 0.9287, 0.4296, 0.7099], ["O", 0.7116, 0.9656, 0.4949], ["Sc", 0.3534, 0.7692, 0.0264], ["P", 0.5542, 0.2485, 0.0191], ["Sc", 0.4273, 0.1608, 0.2291], ["O", 0.7577, 0.9871, 0.1232], ["N", 0.683, 0.2905, 0.0187], ["O", 0.3458, 0.1088, 0.9451], ["O", 0.7148, 0.36, 0.3399], ["O", 0.5636, 0.3906, 0.7308], ["Sc", 0.2823, 0.7124, 0.71], ["P", 0.7173, 0.2292, 0.3129], ["O", 0.2741, 0.5059, 0.8942], ["Sc", 0.6282, 0.6022, 0.0891], ["O", 0.521, 0.8129, 0.7554], ["Sc", 0.8201, 0.9054, 0.7828], ["O", 0.0164, 0.0913, 0.4376], ["O", 0.0378, 0.8604, 0.469], ["N", 0.8397, 0.0659, 0.8474], ["O", 0.3912, 0.1912, 0.6675], ["Sc", 0.0219, 0.1619, 0.591], ["O", 0.5904, 0.9226, 0.2558], ["N", 0.0486, 0.1786, 0.2449], ["N", 0.8327, 0.111, 0.6185], ["Sc", 0.9733, 0.4686, 0.994], ["P", 0.2917, 0.2701, 0.6465], ["O", 0.4501, 0.9242, 0.0064], ["O", 0.2515, 0.8868, 0.1243], ["P", 0.2314, 0.5146, 0.0281], ["O", 0.9457, 0.5989, 0.6677], ["N", 0.6726, 0.8749, 0.9003], ["O", 0.6173, 0.1481, 0.5766], ["O", 0.3845, 0.4991, 0.3813], ["P", 0.5911, 0.9204, 0.7977], ["P", 0.7485, 0.6829, 0.4157], ["Sc", 0.5436, 0.7548, 0.5806], ["P", 0.4726, 0.8799, 0.3036], ["P", 0.8941, 0.9838, 0.1297], ["P", 0.0593, 0.4005, 0.4412], ["N", 0.555, 0.1062, 0.0329], ["N", 0.4509, 0.2925, 0.1], ["N", 0.786, 0.6892, 0.5428], ["Sc", 0.3654, 0.6921, 0.4099], ["P", 0.0512, 0.8726, 0.6061], ["O", 0.3646, 0.3012, 0.3325], ["N", 0.9248, 0.1058, 0.0672], ["Sc", 0.6274, 0.6909, 0.8465], ["N", 0.7633, 0.1431, 0.4054], ["N", 0.9616, 0.3371, 0.1044], ["O", 0.3427, 0.3596, 0.5478], ["O", 0.7222, 0.739, 0.125], ["N", 0.3944, 0.6936, 0.5786], ["P", 0.0315, 0.0611, 0.3132], ["O", 0.546, 0.5061, 0.2063], ["O", 0.6729, 0.9451, 0.6977], ["O", 0.216, 0.5477, 0.6931], ["O", 0.8634, 0.4336, 0.8721], ["Sc", 0.8847, 0.7237, 0.1821], ["O", 0.8153, 0.2352, 0.2191], ["O", 0.1537, 0.8038, 0.6439], ["Sc", 0.6053, 0.4973, 0.3667], ["Sc", 0.6185, 0.8641, 0.0716], ["O", 0.0214, 0.7674, 0.2787], ["O", 0.0784, 0.4427, 0.8247], ["O", 0.4997, 0.2746, 0.8953], ["O", 0.9383, 0.2411, 0.7423], ["N", 0.2203, 0.7604, 0.378]]}, "structure_after_r2scan": {"lattice_angstrom": [[11.784, -0.278, -0.012], [-0.278, 11.576, -0.283], [-0.012, -0.283, 11.536]], "sites_fractional": [["N", 0.1427, 0.9628, 0.3031], ["O", 0.5269, 0.7189, 0.0037], ["O", 0.7861, 0.5874, 0.3281], ["N", 0.2767, 0.3502, 0.77], ["P", 0.8813, 0.7093, 0.6589], ["P", 0.4753, 0.0499, 0.9566], ["P", 0.2623, 0.9748, 0.2181], ["Sc", 0.3831, 0.437, 0.1976], ["N", 0.9838, 0.3527, 0.5463], ["O", 0.7938, 0.7956, 0.3401], ["O", 0.0667, 0.0156, 0.6462], ["Sc", 0.8377, 0.3845, 0.1929], ["O", 0.1824, 0.2216, 0.6004], ["O", 0.932, 0.8395, 0.0808], ["P", 0.9989, 0.1845, 0.1213], ["Sc", 0.3446, 0.2878, 0.9534], ["P", 0.6235, 0.4774, 0.6431], ["O", 0.1161, 0.5575, 0.046], ["O", 0.7507, 0.463, 0.6655], ["P", 0.8234, 0.1681, 0.7555], ["O", 0.8812, 0.5295, 0.1138], ["P", 0.1075, 0.8239, 0.3604], ["O", 0.2996, 0.7533, 0.8797], ["P", 0.2073, 0.4674, 0.7911], ["O", 0.5775, 0.1873, 0.3036], ["N", 0.2524, 0.3837, 0.0725], ["P", 0.29, 0.3925, 0.4183], ["O", 0.265, 0.098, 0.1751], ["O", 0.4856, 0.8517, 0.4261], ["O", 0.7183, 0.2447, 0.7667], ["N", 0.1597, 0.3939, 0.3978], ["O", 0.5864, 0.4474, 0.5183], ["O", 0.6472, 0.5511, 0.9245], ["P", 0.7218, 0.0855, 0.534], ["O", 0.325, 0.5922, 0.1028], ["N", 0.9262, 0.9866, 0.2631], ["N", 0.5166, 0.0332, 0.8217], ["O", 0.7855, 0.7291, 0.7515], ["O", 0.6361, 0.6753, 0.4385], ["Sc", 0.7713, 0.1415, 0.0246], ["Sc", 0.697, 0.3999, 0.8682], ["Sc", 0.5446, 0.2027, 0.7236], ["O", 0.4391, 0.7717, 0.2302], ["Sc", 0.7547, 0.9663, 0.3225], ["N", 0.386, 0.9851, 0.2857], ["O", 0.9577, 0.3986, 0.3245], ["O", 0.5929, 0.6029, 0.6787], ["N", 0.9452, 0.837, 0.6753], ["Sc", 0.9233, 0.4388, 0.7036], ["O", 0.7104, 0.9586, 0.4865], ["Sc", 0.3565, 0.7716, 0.0301], ["P", 0.5685, 0.2646, 0.0318], ["Sc", 0.4181, 0.1669, 0.238], ["O", 0.7711, 0.9717, 0.1174], ["N", 0.6948, 0.3218, 0.0394], ["O", 0.3658, 0.1158, 0.9552], ["O", 0.7171, 0.3554, 0.33], ["O", 0.5626, 0.3917, 0.723], ["Sc", 0.2869, 0.7268, 0.7097], ["P", 0.7031, 0.2199, 0.3201], ["O", 0.2732, 0.519, 0.9045], ["Sc", 0.6075, 0.6016, 0.0851], ["O", 0.5023, 0.8045, 0.7644], ["Sc", 0.8098, 0.9241, 0.7652], ["O", 0.02, 0.1044, 0.4325], ["O", 0.0404, 0.8675, 0.4769], ["N", 0.82, 0.0837, 0.8582], ["O", 0.3877, 0.2032, 0.6571], ["Sc", 0.0143, 0.1701, 0.5952], ["O", 0.5923, 0.9283, 0.2501], ["N", 0.0652, 0.1736, 0.2357], ["N", 0.8238, 0.0938, 0.6304], ["Sc", 0.9799, 0.4544, 0.9852], ["P", 0.2897, 0.2813, 0.6459], ["O", 0.4626, 0.934, 0.0161], ["O", 0.25, 0.8775, 0.127], ["P", 0.2339, 0.5119, 0.0382], ["O", 0.9543, 0.6102, 0.6903], ["N", 0.6697, 0.8768, 0.8927], ["O", 0.6113, 0.1322, 0.5816], ["O", 0.3482, 0.506, 0.3778], ["P", 0.5811, 0.9143, 0.7968], ["P", 0.7677, 0.6933, 0.418], ["Sc", 0.5432, 0.766, 0.5786], ["P", 0.475, 0.8838, 0.2999], ["P", 0.9044, 0.9587, 0.1255], ["P", 0.0319, 0.3805, 0.4271], ["N", 0.5776, 0.1225, 0.0323], ["N", 0.4609, 0.2993, 0.1098], ["N", 0.8338, 0.6873, 0.5315], ["Sc", 0.3583, 0.6957, 0.4035], ["P", 0.0602, 0.887, 0.6152], ["O", 0.3465, 0.3033, 0.3332], ["N", 0.9501, 0.0697, 0.0546], ["Sc", 0.6275, 0.6921, 0.8388], ["N", 0.7604, 0.1482, 0.4163], ["N", 0.9526, 0.296, 0.073], ["O", 0.3287, 0.3725, 0.5466], ["O", 0.72, 0.7264, 0.1214], ["N", 0.3932, 0.7004, 0.5721], ["P", 0.0398, 0.059, 0.3105], ["O", 0.5396, 0.5167, 0.2223], ["O", 0.6506, 0.9233, 0.6837], ["O", 0.2207, 0.5551, 0.7005], ["O", 0.8613, 0.4417, 0.8679], ["Sc", 0.8786, 0.6971, 0.1876], ["O", 0.7771, 0.195, 0.2111], ["O", 0.1639, 0.8258, 0.6496], ["Sc", 0.6281, 0.5031, 0.3654], ["Sc", 0.6257, 0.8607, 0.0682], ["O", 0.0153, 0.7593, 0.2864], ["O", 0.0821, 0.4416, 0.8231], ["O", 0.5215, 0.2898, 0.9035], ["O", 0.9324, 0.248, 0.745], ["N", 0.2169, 0.7644, 0.3798]]}, "notes_on_the_results": {"known_limit": "Against 12 measured cases on GaN and SiC, ten of this method's conduction edges were within about 0.8 eV, as often high as low. MgO's was about 3 eV too low, and that of an oxide of Al and Ti 1.5 eV too high. So a change in the barrier for electrons between insulators was no better than predicting none. "}, "run_times": ["r²SCAN and HSE06 on the channel's crystal in our DFT code (8 atoms): 8 s on 16 vCPUs (Intel Xeon).", "melt, quench and vibrations of the glass with PET-MAD, 6 runs (115 atoms): 2,564 to 2,860 s each on 4 vCPUs (AMD EPYC).", "r²SCAN relaxation of the glass in our DFT code, 6 runs (115 atoms): 207 to 854 s each on 16 vCPUs (AMD EPYC, Intel Xeon).", "levels of the glass in our DFT code, once with HSE06 and twice with dielectric-dependent PBE0, 6 runs (115 atoms): 261 to 494 s each on 16 vCPUs (AMD EPYC).", "melt and quench of the insulator on the channel with PET-MAD, 10 runs (288 atoms): 838 to 5,578 s each on 16 vCPUs (AMD EPYC, Intel Xeon).", "r²SCAN relaxation of the stack in our DFT code, 10 runs (384 atoms): 232 to 477 s each on 16 vCPUs (AMD EPYC, Intel Xeon)."]}